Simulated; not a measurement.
{"formula": "Cu6Hg3As4S12", "space_group": "R3", "property": "point defect", "of": {"defect": "As vacancy", "site": ["As", "9b", 0.1698, 0.1164, 0.9906]}, "method": {"name": "HSE06 supercell at one k-point, with the atoms held where r²SCAN left them after a search in PBEsol, and corrected for its size", "program": "VASP 6.6.1, with our DFT code for the band gap and the permittivities, and pydefect 0.10.1 for the correction"}, "notes": ["VASP then ran HSE06 on six of the defect's structures and on the perfect cell, with the atoms held. Those are the states that were stable in r²SCAN or might become so, and the hybrid hasn't tested any other charge. The valence-band top is the perfect cell's highest level, moved by r²SCAN's step from its k-point to the true top, and the gap of 1.2 eV is HSE06's by our DFT code. These values leave out spin–orbit coupling, which hardly changes the ground state's gap.", "At a charge of −1 or above, the vacancy's holes can bond the anions around it in many ways. So further starting structures brought those anions together, or moved one towards the empty site. The most promising new structures, if any, were also relaxed in r²SCAN, and count where it finds them clearly lower. A still lower one isn't ruled out.", "Only the nearest neighbours are listed, so longer bonds may be left out.", "The remaining notes are on the crystal's structure and ground state.", "r²SCAN puts Cu's and Ag's filled d levels too high, so such a compound's gap is typically 0.6 to 1.1 eV too narrow, and can close."], "caution": "Some of these results are doubtful; see the notes after them.", "values": {"host_band_gap_eV": 1.25}, "structure": {"cell": {"a": 13.78, "c": 9.332}, "sites": [["Cu", "9b", 0.0347, 0.5964, 0], ["Cu", "9b", 0.0515, 0.1551, 0.6728], ["Hg", "9b", 0.109, 0.3638, 0.9971], ["As", "3a", 0, 0, 0.3093], ["As", "9b", 0.1698, 0.1164, 0.9906], ["S", "9b", 0.0386, 0.6099, 0.754], ["S", "9b", 0.0588, 0.1665, 0.4266], ["S", "9b", 0.11, 0.3448, 0.7197], ["S", "9b", 0.1933, 0.1295, 0.7486]], "relaxed_in": "r²SCAN", "starting_structure": "a measured one from the Crystallography Open Database"}, "ground_state": {"method": "r²SCAN", "program": "our DFT code", "energy_above_hull_meV_per_atom": 29, "magnetic_order": "none"}, "notes_on_the_results": {"notes": ["Charges from +1 to −3 were calculated, in a supercell of 50 atoms whose images lie 10.1 Å apart. There, at one mean-value k-point, away from Γ, VASP relaxed 37 defect structures with PBEsol, and then, with r²SCAN, the best at each charge that the defect held. A relaxation stops, often at its first step in the second functional, once it is predicted to gain under 4 meV more in the first or 8 meV in the second, and that gain is counted. One that runs out of steps may have up to 50 meV left. The size correction (after Kumagai and Oba) uses a static permittivity of 15.3 to 15.5 by axis, from our DFT code's perturbation theory with r²SCAN. That functional gives this crystal a direct gap of only 0.53 eV, so the permittivity is a rough one, from a coarse k-mesh that avoids the points of high symmetry. Of two sites it is on the one that is lowest at a charge of −3, by 0.01 eV in PBEsol. Its other charges were started only there, and on another site its levels may differ.", "As the Fermi level rises through the gap, the defect's charge seems to go from +1 to −1. (+1/−1) isn't settled: at a charge of 0, its hole might trap itself in so polar a crystal, and no distortion that would trap it was calculated. Whatever that state's energy, the charges +1 and −1 cross 0.32 eV above the valence-band top and 0.93 eV below the conduction-band bottom, so the acceptor level is at least that deep. The charge of +1 may not be stable at all, since the state at a charge of 0 may lie lower.", "Counting from the valence-band top, the study from r²SCAN's energies, in the same gap, has (+1/−1) unsettled at 0.15 eV; (−1/−2) at 0.96 eV.", "At a charge of −1, one S atom nearby moves 2.5 Å, into the empty site, and then has 2 S at 2.10 Å. At a charge of +1, one S atom nearby moves 2.3 Å, into the empty site, and then has 2 S at 2.10 Å.", "These further numbers aren't settled. By HSE06's own states, at +1, 0, −1, −2 and −3, (0/−1) lies 0.66 eV inside the valence band.", "The closed shell at a charge of −3 didn't come out stable, but may be, since in r²SCAN the size correction and the valence-band top's move to HSE06's come to over two thirds of its level's height.", "The study in r²SCAN has these doubts, which the hybrid hasn't tested. With the Fermi level at the conduction-band bottom, Cu on As's site and a distant vacancy of Cu together cost 1.1 eV less, so there this vacancy may turn into such a pair."], "on_the_method": {"known_error": "This sort of defect wasn't checked systematically, but donors' levels deeper than 0.1 eV were 0.3 eV from measured ones on average, and anion vacancies' 0.5 eV."}}, "run_times": {"this_property": ["Our DFT code, HSE06 single point with band energies (25 atoms, 28 k-points, bands at 2 k-points): 4.8 min on 16 vCPUs (AMD EPYC).", "Our DFT code, r²SCAN single point with band energies (25 atoms, 54 k-points, bands at 4 k-points): 15 s on 16 vCPUs (AMD EPYC).", "Our DFT code, r²SCAN DFPT permittivity and Born charges with their ground state (25 atoms, 3×3×3 k-mesh): 11 min on 16 vCPUs (AMD EPYC).", "Our DFT code, r²SCAN DFPT Γ-point phonons with their ground state (25 atoms, 3×3×3 k-mesh): 2.9 min on 16 vCPUs (AMD EPYC).", "pydefect, finite-size charge corrections, 52 runs: 2 to 3 s each on 4 vCPUs, summing to 2.0 min.", "Its runs, timed or not, include those on the perfect crystal, and the semilocal search for the defect's structures."]}}